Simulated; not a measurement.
{"formula": "YZr2Ti2", "space_group": "P4/mbm", "property": "plasma frequency and Fermi velocity", "method": {"name": "r²SCAN", "program": "The DFT code and BoltzTraP2 26.3.1", "known_error": "In our tests on 28 metals, its plasma frequencies missed the measured ones by 13% in the median and were mostly too high, most of all in the magnets Fe and FeSn, at 1.7 and 2.6 times the measured."}, "notes": ["BoltzTraP2 interpolated the bands from 147 irreducible k-points. The sums over the Fermi surface are at 300 K, without spin–orbit coupling. The plasma frequency is Drude's, unscreened. All electrons are taken to have one mean free path λ, which isn't calculated. Correlations that make electrons heavier are left out.", "These are the figures of the magnetic order that is given, and can change much with that order."], "caution": "The crystal's structure or ground state is in some doubt; see the notes after the results.", "structure": {"cell": {"a": 8.207, "c": 3.393}, "sites": [["Y", "2a", 0, 0, 0], ["Zr", "4h", 0.168, 0.668, 0.5], ["Ti", "4g", 0.3784, 0.8784, 0]], "relaxed_in": "r²SCAN", "starting_structure": "a calculated one from the Alexandria database"}, "values": {"plasma_frequency_eV": 3.07, "rms_fermi_velocity_1e5_m_per_s": 2.88, "resistivity_times_mean_free_path_1e-16_ohm_m2": 15.7, "lowest_plasma_frequency_eV": 1.77, "highest_plasma_frequency_eV": 4.7, "resistivity_times_mean_free_path_along_best_axis_1e-16_ohm_m2": 6.91, "resistivity_times_mean_free_path_along_worst_axis_1e-16_ohm_m2": 42.8}, "ground_state": {"method": "r²SCAN", "program": "dft", "energy_above_hull_meV_per_atom": 120, "magnetic_order": "antiferromagnetic"}, "notes_on_the_results": {"notes": ["The plasma frequency is 1.77 eV in the ab plane and 4.70 along c, with a root mean square of 3.07. On their own k-mesh, these sums have 1.00 states per eV and atom at the Fermi level.", "The resistivity times λ is 42.8 × 10⁻¹⁶ Ω m² in the ab plane and 6.91 along c, with a harmonic mean of 15.7.", "The remaining notes are on the crystal's structure and ground state.", "DFT often gives a metal weak moments that the real one lacks, so this one's may not be real."]}, "run_times": {"this_property": ["r²SCAN single point with band energies, 3 runs (10 atoms, 400 k-points, spin-polarised): from 51 s (bands at 147 k-points) to 66 s (bands at 320 k-points) on 16 vCPUs (Intel Xeon), summing to 3.0 min.", "BoltzTraP2, band interpolation and Boltzmann transport, 2 runs (10 atoms): 4 s (20 bands, 72 irreducible k-points) and 5 s (22 bands, 147 irreducible k-points) on 4 vCPUs (AMD EPYC).", "Together these used 49 vCPU-minutes."]}}